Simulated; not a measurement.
{"formula": "La4As3O4", "space_group": "Amm2", "property": "relaxed structure and formation energy", "method": {"name": "r²SCAN", "program": "dft", "known_error": "On oxides and halides in our tests, it missed measured formation enthalpies by 0.07 eV per atom and volumes by 1% on average. Its competing phases and elements may have used any of our builds. Put on one zero, their energies agreed within 0.13 meV per atom in nine of ten, but about one magnetic run in fifty ended in another state."}, "notes": ["A learned potential took the relaxation's first steps, and DFT finished it. No distortion of lower symmetry was looked for, except any that an order of spins or orbitals brings, so the crystal may be unstable against one.", "The hull is built from a list of measured and predicted phases of these elements, in the same method. Most of those were relaxed by a learned potential and then loosely by DFT, which in a few left the potential's cell as it was.", "The states at the Fermi level are averaged over about 0.1 eV.", "A label such as La1 counts that element's sites, in the structure's order.", "The formation energy is relative to double hcp La, black As (not its usual form) and O₂ molecules.", "Our list of phases has no other structure of this formula, so none was compared."], "structure": {"cell": {"a": 8.21, "b": 4.137, "c": 13.882}, "sites": [["La", "2a", 0, 0, 0], ["La", "2b", 0.5, 0, 0.0103], ["La", "4c", 0.2418, 0, 0.678], ["As", "2a", 0, 0, 0.2995], ["As", "4c", 0.2633, 0, 0.3721], ["O", "2a", 0, 0, 0.5864], ["O", "2b", 0.5, 0, 0.6015], ["O", "4c", 0.2503, 0, 0.094]], "relaxed_in": "r²SCAN", "before_relaxation": {"source": "a guess, made by putting other elements into another crystal's structure, and relaxing or resizing it with learned potentials", "space_group": "Amm2", "cell": {"a": 8.136, "b": 4.125, "c": 13.706}, "sites": [["La", "2a", 0, 0, 0], ["La", "2b", 0.5, 0, 0.0111], ["La", "4c", 0.2403, 0, 0.6834], ["As", "2a", 0, 0, 0.3017], ["As", "4c", 0.2702, 0, 0.3737], ["O", "2a", 0, 0, 0.5874], ["O", "2b", 0.5, 0, 0.6044], ["O", "4c", 0.2483, 0, 0.0971]]}}, "values": {"formation_energy_eV_per_atom": -2.764, "energy_above_hull_meV_per_atom": 0, "cohesive_energy_eV_per_atom": 6.01, "band_gap_eV": 0.0, "states_at_fermi_level_per_eV_per_atom": 0.07, "unenhanced_sommerfeld_coefficient_mJ_per_K2_per_mol_of_atoms": 0.17, "density_g_per_cm3": 5.95, "volume_Å3_per_atom": 21.43, "magnetic_order": "none", "dimensions_of_bonding": 3, "is_polar": true, "nearest_neighbours_Å": {"La–O": 2.36, "As–As": 2.39}, "neighbours": {"La1": "4 O (2 at 2.39 and 2 at 2.43 Å) and 6 As (2 at 3.47 and 4 at 3.48 Å) [1 more As at 4.16 Å]", "La2 and La3": "4 O at 2.36 to 2.42 Å and 4 As at 3.33 to 3.43 Å", "As1": "2 As at 2.39 Å (130° apart) and 6 La (4 at 3.33 and 2 at 3.47 Å)", "As2": "1 As at 2.39 Å and 6 La (2 at 3.40, 2 at 3.43 and 2 at 3.48 Å)", "O1, O2 and O3": "4 La at 2.36 to 2.43 Å"}, "shortest_distances_of_other_pairs_Å": {"La–La": 3.77}, "lowest_mixture_of_other_formulas": [{"formula": "LaAsO", "space_group": "Cmcm", "share_of_atoms": 0.682, "formation_energy_eV_per_atom": -2.534, "structure_is_from": "Alexandria"}, {"formula": "La2O3", "space_group": "P-3m1", "share_of_atoms": 0.227, "formation_energy_eV_per_atom": -3.683, "structure_is_from": "the Materials Project"}, {"formula": "LaAs", "space_group": "Fm-3m", "share_of_atoms": 0.091, "formation_energy_eV_per_atom": -1.838, "structure_is_from": "the Materials Project"}], "energy_above_that_mixture_meV_per_atom": -32}, "notes_on_the_results": {"notes": ["Through its 6 As and 4 O, La1 shares faces with 6 La, edges with 8 La, and corners with 4 La. Through its 4 As and 4 O, La2 shares faces with 4 La, edges with 6 La, and corners with 8 La. Through its 4 As and 4 O, La3 shares faces with 4 La, edges with 7 La, and corners with 5 La.", "The relaxed crystal is itself among the listed phases, one built by analogy with a form of La₄O₄Se₃.", "No lower state came from starting with parallel spins."]}, "run_times": {"relaxation_and_ground_state": ["The learned potential PET-MAD, first guess at the structure, which DFT may not use (11 atoms): 10 s on 4 vCPUs (Intel Xeon).", "r²SCAN single point, 5 runs (11 atoms): from 24 s (48 k-points, spin-polarised) to 49 s (400 k-points) on 4 vCPUs (AMD EPYC), summing to 2.9 min.", "r²SCAN relaxation (11 atoms, 162 k-points, 7 steps): 24 s on 16 vCPUs (AMD EPYC).", "r²SCAN single point with band energies (11 atoms, 240 k-points, bands at 168 k-points): 29 s on 16 vCPUs (AMD EPYC).", "Together these used 26 vCPU-minutes."]}}